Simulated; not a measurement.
{"title": "Zn(C₂H₅)₂(g) + NH₂* → NH(ZnC₂H₅)* + C₂H₆(g), at a surface Ga atom on GaN(10-10)", "sort": "exchange with a surface group", "process": "epitaxy on GaN from the vapour, or its doping, pretreatment or contamination", "equation": "Zn(C₂H₅)₂(g) + NH₂* → NH(ZnC₂H₅)* + C₂H₆(g)", "surface": "GaN(10-10): the unreconstructed m-plane. It is clean but for the reacting site. The site is two bonded surface atoms (Ga and N), of which the first bears NH₂ and the second H. The step takes place at the first of those two atoms. In the equation, * marks a group on the surface.", "molecules": ["diethylzinc"], "series": [{"series": "exchange with a surface group, as the reaction changes (crystal: GaN; face: (10-10); cover of the other sites: none; other atom's group: H; at a surface Ga atom)", "what_changes": "the reaction", "here": "Zn(C₂H₅)₂(g) + NH₂* → NH(ZnC₂H₅)* + C₂H₆(g)"}, {"series": "exchange with a surface group, as the crystal changes (reaction: Zn(C₂H₅)₂(g) + NH₂* → NH(ZnC₂H₅)* + C₂H₆(g); face: (10-10); cover of the other sites: none; other atom's group: H)", "what_changes": "the crystal", "here": "GaN, at a surface Ga atom"}], "method": {"slab": "The slab has 6 atomic layers, and was built at the bulk's r²SCAN+rVV10 lattice constants. Its lowest two layers are held, as is the underside's ending of H. The top's reconstruction and cover were chosen, and weren't tested against others. For this record DFT relaxed all but the 48 held atoms of the slab's 116 (Ga₄₈N₄₉H₁₉), in a periodic cell of 12.71 by 10.35 Å at 90° (1.32 nm²) that is 27.5 Å high.", "dft": "Plane-wave PAW DFT in our DFT code, with a cutoff of 510 eV (around which the plane waves fade out), a 2×2 mesh of k-points shifted from Γ by 0.5 and 0.5 of a step, Gaussian smearing of 0.02 eV and a dipole correction. Each gas is one molecule in a box, at the same cutoff. Structures were converged on r²SCAN+rVV10's own forces, to 0.03 eV/Å unless a doubt says otherwise, by our optimiser, in which a learned potential only chooses the next point. Each energy is then a single point with a search for lower electronic states, magnetic ones included. The values in HSE06-D3(BJ), rev-vdW-DF2, RPBE and ωB97M-V are such single points on r²SCAN+rVV10's structures, and not those methods' own minima or saddles. RPBE has no dispersion term, so can put a state that dispersion binds, as it does a large adsorbed molecule, far too high.", "search": "Paths were searched with the potential PET-MAD (PET-MAD-S 1.6, learned from r²SCAN without spin), with D3(BJ) added. From 2 choices of reacting atoms it relaxed 112 poses with the bonds half made, tried to climb from 16 of them to saddles, and drove the bonds from 10 other starts, and found 15 paths, repeats included. 3 of the lowest paths were then tried in DFT. The record gives one that runs downhill from the gas if there is one, and otherwise the lowest, preferring those without side reactions. Each saddle has a negative curvature in DFT, and was followed down on both sides. A lower path, or another reaction altogether, may exist. Any barrier between the gas and the path's start wasn't searched for in DFT.", "zero_point_terms": "They are harmonic, from the vibrations of 19 atoms at and around the reacting bonds, with all the others held. Each is for r²SCAN+rVV10's own states, and needn't suit a method whose value is between others.", "warnings": "The optimiser's points go through the program's interface for dynamics, which can warn of a trajectory's energy whenever the search jumps to an unrelated structure. A real change of electronic state at a given structure shows against its single point, and is then listed as a doubt."}, "known_errors": ["This sort of step hasn't been checked against measurements. Where 17 of our saddles' energies from the gas were set against experiments, mostly for small molecules on silicon and metals, r²SCAN+rVV10 was off by 0.38 eV on average (70% of their mean size), and too low in 16. On the same structures the error was 0.30 eV (55%) in rev-vdW-DF2, 0.28 eV (51%) in RPBE.", "In 94 random steps of this kind, a second search with two to four times the tries found a path more than 0.1 eV lower, or one with no barrier, in 6, where barriers averaged 1.0 eV. Six slower ones hadn't ended, and neither search can find a mechanism that wasn't among its routes.", "On our structures, mostly of non-metals, VASP's single points repeated 133 of r²SCAN+rVV10's barriers to 0.008 eV on average (1% of their mean size), and 159 reaction energies to 0.012 eV (1%). A finer k-mesh moved such values by under 0.01 eV on average (under 1%), and by 0.17 eV at most.", "Energies are electronic ones, extrapolated to no smearing, with no zero-point, thermal or entropy terms and no spin–orbit coupling. They hold for this slab and coverage, and the slab's size wasn't varied for this case."], "doubts": ["Some of these results are doubtful; see the notes after them."], "reacting_bonds": {"site_and_mechanism": "the two bonds swap partners", "bonds_to_form": ["Zn117–N114", "C118–H115"], "bonds_to_break": ["Zn117–C118", "N114–H115"]}, "outcome": "One saddle was found on the path.", "values": [{"quantity": "barrier, for a later part of the step", "definition": "The energy of the saddle less that of the path's start.", "eV": {"r²SCAN+rVV10": 1.42, "HSE06-D3(BJ)": 1.49, "rev-vdW-DF2": 1.37, "RPBE": 1.45, "ωB97M-V": 1.64}, "agreement": "The slab's 4 methods with dispersion span 0.27 eV, or 19% of r²SCAN+rVV10's value.", "zero_point_term_to_add_eV": {"r²SCAN+rVV10": -0.15}}, {"quantity": "saddle's energy from the gas, for a later part of the step", "definition": "The energy of the saddle less that of the reactants apart. It's negative where the saddle lies below the gas's level.", "eV": {"r²SCAN+rVV10": -1.59, "HSE06-D3(BJ)": -1.7, "rev-vdW-DF2": -1.15, "RPBE": 0.13, "ωB97M-V": -1.47}, "agreement": "The slab's 4 methods with dispersion agree on the sign, and span 0.55 eV, or 35% of r²SCAN+rVV10's value. RPBE, without dispersion, has the opposite sign to r²SCAN+rVV10.", "zero_point_term_to_add_eV": {"r²SCAN+rVV10": -0.11}}, {"quantity": "reverse barrier, for a part of the step", "definition": "The energy of the saddle less that of the path's end.", "eV": {"r²SCAN+rVV10": 0.43, "HSE06-D3(BJ)": 0.44, "rev-vdW-DF2": 0.44, "RPBE": 0.61, "ωB97M-V": 0.59}, "agreement": "The slab's 4 methods with dispersion span 0.16 eV, or 37% of r²SCAN+rVV10's value.", "zero_point_term_to_add_eV": {"r²SCAN+rVV10": -0.09}}, {"quantity": "adsorption energy", "definition": "The energy of the adsorbed complex less that of the reactants apart. It's negative where the gas binds. The value includes a change of the surface's own, in which Ga1–N114 parted. Only places near the reacting sites were searched.", "eV": {"r²SCAN+rVV10": -1.32, "HSE06-D3(BJ)": -1.44, "rev-vdW-DF2": -0.83, "RPBE": 0.51, "ωB97M-V": -1.31}, "agreement": "The slab's 4 methods with dispersion agree on the sign, and span 0.61 eV, or 46% of r²SCAN+rVV10's value. RPBE, without dispersion, has the opposite sign to r²SCAN+rVV10.", "zero_point_term_to_add_eV": {"r²SCAN+rVV10": -0.04}}, {"quantity": "reaction energy", "definition": "The energy of the products apart less that of the reactants apart. It's negative where the step releases energy. The surface after was relaxed from this path's end, and may not be in its lowest form.", "eV": {"r²SCAN+rVV10": -1.62, "HSE06-D3(BJ)": -1.71, "rev-vdW-DF2": -1.29, "RPBE": -0.69, "ωB97M-V": -1.64}, "agreement": "The slab's 4 methods with dispersion agree on the sign, and span 0.42 eV, or 26% of r²SCAN+rVV10's value. RPBE, without dispersion, has the same sign as r²SCAN+rVV10.", "zero_point_term_to_add_eV": {"r²SCAN+rVV10": -0.05}}, {"quantity": "reaction energy before anything leaves", "definition": "The energy of the path's end less that of the reactants apart.", "eV": {"r²SCAN+rVV10": -2.02, "HSE06-D3(BJ)": -2.14, "rev-vdW-DF2": -1.59, "RPBE": -0.48, "ωB97M-V": -2.06}, "agreement": "The slab's 4 methods with dispersion agree on the sign, and span 0.55 eV, or 27% of r²SCAN+rVV10's value. RPBE, without dispersion, has the same sign as r²SCAN+rVV10.", "zero_point_term_to_add_eV": {"r²SCAN+rVV10": -0.02}}, {"quantity": "desorption energy of what leaves", "definition": "The energy of the products apart less that of the path's end. It includes the surface's relaxation afterwards, and no barrier to it was searched for.", "eV": {"r²SCAN+rVV10": 0.4, "HSE06-D3(BJ)": 0.43, "rev-vdW-DF2": 0.3, "RPBE": -0.21, "ωB97M-V": 0.43}, "agreement": "The slab's 4 methods with dispersion agree on the sign, and span 0.13 eV, or 32% of r²SCAN+rVV10's value. RPBE, without dispersion, has the opposite sign to r²SCAN+rVV10.", "zero_point_term_to_add_eV": {"r²SCAN+rVV10": -0.03}}], "notes": ["The search met a form of the surface 0.08 eV below the one that it began from, and energies count from the lower. A state that doesn't share that form may be too high by about as much.", "No rate is given, since the barrier or the vibrations that were calculated don't support one."], "states": {"about": "All of these are r²SCAN+rVV10's, unless a key names another method. An atom's number is its place in the cell, and a bonded neighbour is any atom within about 1.3 times the sum of the covalent radii, which at a saddle can be a mere contact. Energies count from the surface before the step, with any arriving gas far away. An imaginary wavenumber is from DFT's curvature along a direction that the optimiser's model gave, so its size is a lower limit. Stiff vibrations are the harmonic ones above 1300 cm⁻¹, of the atoms around the reacting bonds alone. A slab's gap and edges are those of the whole thin slab at its k-points, surface states and underside included, so they aren't the material's own. Those points omit Γ, so they can overstate even the slab's gap, and serve only to compare states. Where a molecule has no bound empty level, its LUMO is a state of its box. The dipole is the whole cell's, and is positive where its positive end is on top.", "in_order": [{"state": "the surface before the step", "is": "a minimum", "lengths_Å": {"N114–H115": 1.02}, "stiff_vibrations_per_cm": [1560, 3439, 3538], "bonded_neighbours_Å": {"N114": "H116 1.02, H115 1.02, Ga2 2.03, Ga1 2.14", "H115": "N114 1.02"}, "bader_charges_e": {"N114": -1.27, "H115": 0.39}, "gap_eV": {"r²SCAN+rVV10": 2.52, "HSE06-D3(BJ)": 3.35}, "band_edges_from_the_vacuum_eV": {"r²SCAN+rVV10": {"highest_filled": -5.24, "lowest_empty": -2.73}, "HSE06-D3(BJ)": {"highest_filled": -5.68, "lowest_empty": -2.33}}, "dipole_e_Å": 0.55}, {"state": "the arriving gas", "is": "a molecule of ZnC₄H₁₀", "lengths_Å": {"Zn117–C118": 1.93}, "bonded_neighbours_Å": {"Zn117": "C125 1.93, C118 1.93", "C118": "H124 1.10, H123 1.10, C119 1.53, Zn117 1.93"}, "bader_charges_e": {"Zn117": 0.78, "C118": -0.31}, "homo_lumo_gap_eV": {"r²SCAN+rVV10": 5.11, "HSE06-D3(BJ)": 5.47}}, {"state": "the adsorbed complex", "is": "a minimum off the path, the lowest that was found with the gas whole, which may lie at another site", "energy_eV": -1.32, "lengths_Å": {"Zn117–C118": 2.02, "Zn117–N114": 2.19, "Zn117–N14": 2.25}, "bonded_neighbours_Å": {"N14": "Ga10 1.84, Ga18 1.90, Ga19 1.91, Zn117 2.25", "N114": "H116 1.01, H115 1.02, Ga2 1.91, Zn117 2.19", "Zn117": "C125 2.02, C118 2.02, N114 2.19, N14 2.25", "C118": "H124 1.09, H123 1.09, C119 1.51, Zn117 2.02"}, "bader_charges_e": {"N14": -1.61, "N114": -1.26, "Zn117": 0.94, "C118": -0.28, "sum over the atoms from the gas": -0.05}, "gap_eV": {"r²SCAN+rVV10": 1.6, "HSE06-D3(BJ)": 2.46}, "dipole_e_Å": 0.19, "other_bonds_since_the_reactants": "Ga10–H122 and N14–Zn117 formed, and Ga1–N114 parted"}, {"state": "the path's start", "is": "a minimum", "energy_eV": -3.01, "lengths_Å": {"Zn117–N114": 2.02, "C118–H115": 2.63, "Zn117–C118": 3.9, "N114–H115": 1.02}, "bonded_neighbours_Å": {"N114": "H116 1.02, H115 1.02, Ga2 1.96, Zn117 2.02", "H115": "N114 1.02", "Zn117": "C125 1.96, N14 1.99, N114 2.02", "C118": "H124 1.10, H123 1.10, C119 1.53, Ga1 1.99"}, "bader_charges_e": {"N114": -1.28, "H115": 0.39, "Zn117": 0.99, "C118": -0.34, "sum over the atoms from the gas": 0.12}, "gap_eV": {"r²SCAN+rVV10": 2.23, "HSE06-D3(BJ)": 3.07}, "dipole_e_Å": 0.52, "other_bonds_since_the_reactants": "Ga1–C118 and N14–Zn117 formed, and Ga1–N114 parted"}, {"state": "the saddle", "is": "a saddle", "energy_eV": -1.59, "lengths_Å": {"Zn117–N114": 1.92, "C118–H115": 1.31, "Zn117–C118": 3.67, "N114–H115": 1.51}, "angles_deg": {"C118–Zn117–N114": 48, "H115–N114–Zn117": 105, "Zn117–C118–H115": 36, "N114–H115–C118": 158}, "imaginary_wavenumber_per_cm": 1086, "bonded_neighbours_Å": {"N114": "H116 1.02, Ga2 1.87, Zn117 1.92", "H115": "C118 1.31", "Zn117": "N114 1.92, N14 2.07, C125 1.97", "C118": "H124 1.09, H123 1.10, H115 1.31, C119 1.52, Ga1 2.23"}, "bader_charges_e": {"N114": -1.39, "H115": 0.32, "Zn117": 0.98, "C118": -0.37}, "gap_eV": {"r²SCAN+rVV10": 2.57, "HSE06-D3(BJ)": 3.42}, "dipole_e_Å": 0.42, "other_bonds_since_the_reactants": "Ga1–C118 and N14–Zn117 formed, and Ga1–N114 parted"}, {"state": "the path's end", "is": "a minimum", "energy_eV": -2.02, "lengths_Å": {"Zn117–N114": 1.86, "C118–H115": 1.11, "Zn117–C118": 4.2, "N114–H115": 2.83}, "bonded_neighbours_Å": {"N114": "H116 1.01, Ga2 1.83, Zn117 1.86", "H115": "C118 1.11", "Zn117": "N114 1.86, N14 2.13, C125 1.96", "C118": "H124 1.09, H123 1.10, H115 1.11, C119 1.52"}, "bader_charges_e": {"N114": -1.46, "H115": -0.04, "Zn117": 0.98, "C118": 0.01}, "gap_eV": {"r²SCAN+rVV10": 2.15, "HSE06-D3(BJ)": 3.04}, "dipole_e_Å": 0.31, "other_bonds_since_the_reactants": "N14–Zn117 formed, and Ga1–N114 parted"}, {"state": "the surface after the step", "is": "a minimum", "lengths_Å": {"Zn117–N114": 1.86}, "bonded_neighbours_Å": {"N114": "H116 1.01, Ga2 1.82, Zn117 1.86", "Zn117": "N114 1.86, N14 2.14, C125 1.96"}, "bader_charges_e": {"N114": -1.47, "Zn117": 0.98}, "gap_eV": {"r²SCAN+rVV10": 2.07, "HSE06-D3(BJ)": 2.95}, "band_edges_from_the_vacuum_eV": {"r²SCAN+rVV10": {"highest_filled": -5.23, "lowest_empty": -3.16}, "HSE06-D3(BJ)": {"highest_filled": -5.74, "lowest_empty": -2.79}}, "dipole_e_Å": 0.15, "other_bonds_since_the_reactants": "N14–Zn117 formed, and Ga1–N114 parted"}, {"state": "the leaving gas", "is": "a molecule of C₂H₆", "lengths_Å": {"C118–H115": 1.09}, "bonded_neighbours_Å": {"H115": "C118 1.09", "C118": "H115 1.09, H124 1.09, H123 1.09, C119 1.52"}, "bader_charges_e": {"H115": -0.02, "C118": 0.06}, "homo_lumo_gap_eV": {"r²SCAN+rVV10": 8.37, "HSE06-D3(BJ)": 8.78}}]}, "structures": {"about": "Positions in Å of the reacting groups and the atoms that hold them, with the vacuum along +z. The slab is periodic in its plane, so two bonded atoms may be printed a cell apart. The minima and saddles are r²SCAN+rVV10's.", "the path's start": "Ga1 1.58 2.63 14.07; Ga2 4.75 2.55 13.89; N14 4.76 -0.65 13.88; N114 4.85 1.87 15.73; H115 4.07 2.23 16.28; H116 5.69 2.21 16.19; Zn117 4.78 -0.14 15.80; C118 1.48 1.95 15.93; C119 1.66 3.05 16.98; H120 1.60 2.67 18.00; H121 2.62 3.58 16.87; H122 0.90 3.82 16.86; H123 0.50 1.47 16.05; H124 2.19 1.12 16.08; C125 4.74 -1.57 17.14; C126 4.75 -2.94 16.47; H127 3.87 -3.08 15.81; H128 5.67 -3.09 15.87; H129 4.72 -3.79 17.16; H130 5.60 -1.49 17.81; H131 3.85 -1.48 17.77", "the saddle": "Ga1 1.64 2.65 13.90; Ga2 4.73 2.54 13.96; N14 4.76 -0.65 13.88; N114 4.29 1.84 15.65; H115 2.79 1.99 15.60; H116 4.61 2.39 16.44; Zn117 4.59 -0.04 15.85; C118 1.56 2.02 16.03; C119 1.60 3.11 17.09; H120 0.83 2.98 17.85; H121 2.57 3.11 17.60; H122 1.47 4.09 16.63; H123 0.54 1.97 15.61; H124 1.66 1.01 16.44; C125 4.66 -1.56 17.10; C126 4.78 -2.91 16.40; H127 3.91 -3.10 15.74; H128 5.71 -2.98 15.80; H129 4.81 -3.78 17.06; H130 5.51 -1.44 17.78; H131 3.77 -1.56 17.73", "the path's end": "Ga1 1.61 2.70 13.70; Ga2 4.77 2.53 14.03; N14 4.77 -0.65 13.90; N114 4.80 1.80 15.70; H115 1.96 1.71 15.65; H116 4.88 2.43 16.49; Zn117 4.81 -0.04 15.94; C118 1.21 2.06 16.37; C119 1.82 3.08 17.31; H120 1.10 3.39 18.08; H121 2.69 2.67 17.81; H122 2.12 3.97 16.76; H123 0.32 2.47 15.87; H124 0.89 1.14 16.87; C125 4.79 -1.62 17.11; C126 4.79 -2.95 16.37; H127 3.91 -3.05 15.71; H128 5.71 -3.09 15.77; H129 4.74 -3.84 17.02; H130 5.66 -1.59 17.77; H131 3.91 -1.57 17.76"}, "notes_on_the_results": {"doubts": ["As relaxed, the surface differs from the surface as it was built and described: it has gained 1 Ga–N bond.", "At the path's start Zn117–C118 parted already. No saddle was located for that, and one may lie higher.", "One of the potential's lowest adsorbed complexes reacted as DFT relaxed it, by this step or another, so there may be a way with no barrier, or a deeper well before the saddle.", "The barrier counts from a well 1.69 eV below the whole adsorbed gas, in which a ligand has passed to the surface (Ga1–C118 formed). It isn't that of a direct exchange."]}, "run_times": ["relaxations with the learned potential PET-MAD and D3(BJ) (116 atoms): 81 s on 8 vCPUs (AMD EPYC).", "search for the step's paths with the learned potential PET-MAD and D3(BJ) (131 atoms): 3,587 s on 16 vCPUs (AMD EPYC).", "r²SCAN+rVV10 relaxation in our DFT code, with the learned potential PET-MAD choosing the steps, 6 runs (116 to 131 atoms): 59 to 299 s each on 16 vCPUs (AMD EPYC, Intel Xeon).", "r²SCAN+rVV10 single point in our DFT code, with a search for lower electronic states, 9 runs (116 to 131 atoms): 109 to 307 s each on 16 vCPUs (AMD EPYC, AMD EPYC 9755, Intel Xeon).", "r²SCAN+rVV10 relaxation of a molecule in our DFT code, with the learned potential PET-MAD choosing the steps, 2 runs (8 to 15 atoms): 29 to 31 s each on 8 vCPUs (AMD EPYC, Intel Xeon).", "r²SCAN+rVV10 single point of a molecule in our DFT code, with a search for lower electronic states, 2 runs (8 to 15 atoms): 25 to 27 s each on 8 vCPUs (AMD EPYC, Intel Xeon).", "r²SCAN+rVV10 search for saddles and their ends in our DFT code, with the learned potential PET-MAD choosing the steps, 3 runs (131 atoms): 1,718 to 3,945 s each on 16 vCPUs (Intel Xeon, Intel Xeon 6975P-C).", "rev-vdW-DF2 single point of a molecule in our DFT code, with a search for lower electronic states, 2 runs (8 to 15 atoms): 20 s each on 8 vCPUs (AMD EPYC, Intel Xeon).", "RPBE single point of a molecule in our DFT code, with a search for lower electronic states, 2 runs (8 to 15 atoms): 10 s each on 8 vCPUs (AMD EPYC, Intel Xeon).", "HSE06-D3(BJ) single point of a molecule in our DFT code, with a search for lower electronic states, 2 runs (8 to 15 atoms): 22 to 30 s each on 8 vCPUs (AMD EPYC, Intel Xeon).", "ωB97M-V single point of a molecule in our DFT code, with a search for lower electronic states, 2 runs (8 to 15 atoms): 63 s each on 8 vCPUs (AMD EPYC, Intel Xeon).", "rev-vdW-DF2 single point in our DFT code, with a search for lower electronic states, 2 runs (116 to 131 atoms): 89 to 631 s each on 16 vCPUs (AMD EPYC, Intel Xeon).", "RPBE single point in our DFT code, with a search for lower electronic states, 2 runs (116 to 131 atoms): 101 to 144 s each on 16 vCPUs (AMD EPYC, AMD EPYC 9755).", "HSE06-D3(BJ) single point in our DFT code, with a search for lower electronic states, 2 runs (116 to 131 atoms): 23 to 34 s each on one H100.", "ωB97M-V single point in our DFT code, with a search for lower electronic states, 2 runs (116 to 131 atoms): 71 to 92 s each on one H100.", "rev-vdW-DF2 single points on 4 structures in our DFT code, with a search for lower electronic states (131 atoms): 818 s on 16 vCPUs (AMD EPYC).", "RPBE single points on 4 structures in our DFT code, with a search for lower electronic states (131 atoms): 511 s on 16 vCPUs (AMD EPYC).", "HSE06-D3(BJ) single points on 4 structures in our DFT code, with a search for lower electronic states (131 atoms): 3,956 s on 16 vCPUs (AMD EPYC).", "a run of our DFT code that needed more memory (123 atoms): 1,491 s on 16 vCPUs (AMD EPYC).", "ωB97M-V single points on 4 structures in our DFT code, with a search for lower electronic states (131 atoms): 16,372 s on 32 vCPUs (Intel Xeon).", "r²SCAN+rVV10 force constants by finite differences in our DFT code, 6 runs (116 to 131 atoms): 843 to 4,644 s each on 16 vCPUs (AMD EPYC, Intel Xeon).", "r²SCAN+rVV10 force constants by finite differences in our DFT code, 2 runs (8 to 15 atoms): 157 to 598 s each on 8 vCPUs (Intel Xeon)."]}